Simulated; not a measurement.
{"formula": "RhAu2Zn", "space_group": "P4/mmm", "property": "plasma frequency and Fermi velocity", "method": {"name": "r²SCAN", "program": "The DFT code and BoltzTraP2 26.3.1", "known_error": "In our tests on 28 metals, its plasma frequencies missed the measured ones by 13% in the median and were mostly too high, most of all in the magnets Fe and FeSn, at 1.7 and 2.6 times the measured."}, "notes": ["BoltzTraP2 interpolated the bands from 1950 irreducible k-points. The sums over the Fermi surface are at 300 K, without spin–orbit coupling. The plasma frequency is Drude's, unscreened. All electrons are taken to have one mean free path λ, which isn't calculated. Correlations that make electrons heavier are left out."], "structure": {"cell": {"a": 3.914, "c": 4.058}, "sites": [["Rh", "1a", 0, 0, 0], ["Au", "2e", 0, 0.5, 0.5], ["Zn", "1c", 0.5, 0.5, 0]], "relaxed_in": "r²SCAN", "starting_structure": "a calculated one from the Alexandria database"}, "values": {"plasma_frequency_eV": 5.61, "rms_fermi_velocity_1e5_m_per_s": 5.99, "resistivity_times_mean_free_path_1e-16_ohm_m2": 10.1, "lowest_plasma_frequency_eV": 5.34, "highest_plasma_frequency_eV": 5.73, "resistivity_times_mean_free_path_along_best_axis_1e-16_ohm_m2": 10.1, "resistivity_times_mean_free_path_along_worst_axis_1e-16_ohm_m2": 10.3}, "ground_state": {"method": "r²SCAN", "program": "dft", "energy_above_hull_meV_per_atom": 74, "magnetic_order": "none"}, "notes_on_the_results": {"notes": ["The plasma frequency is 5.73 eV in the ab plane and 5.34 along c, with a root mean square of 5.61. On their own k-mesh, these sums have 0.52 states per eV and atom at the Fermi level.", "The resistivity times λ is 10.1 × 10⁻¹⁶ Ω m² in the ab plane and 10.3 along c, with a harmonic mean of 10.1."]}, "run_times": {"this_property": ["r²SCAN single point with band energies, 6 runs (4 atoms, 686 k-points): from 8 s (bands at 320 k-points) to 16 s (bands at 720 k-points) on 4 vCPUs, summing to 66 s.", "r²SCAN single point with band energies (4 atoms, 686 k-points, bands at 1,950 k-points): 13 s on 16 vCPUs (Intel Xeon).", "BoltzTraP2, band interpolation and Boltzmann transport, 4 runs (4 atoms, 6 bands): from 9 s (294 irreducible k-points) to 32 s (1,950 irreducible k-points) on 4 vCPUs (AMD EPYC), summing to 64 s.", "Together these used 12 vCPU-minutes."]}}